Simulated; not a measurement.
{"material": "amorphous B₄₀Mo₃₄W₁₆Ti₁₀", "nominal_atomic_percent": {"B": 40.0, "Mo": 34.0, "Ti": 10.0, "W": 16.0}, "how_its_cells_were_made": "The learned potential PET-MAD-S 1.6 cooled 6 melts of about 100 atoms (starting temperature 4200 to 4500 K) at 120 K/ps, with its pressure corrected to DFT's, to 45% of their starting temperature, and then to 300 K in a few ps. VASP, in r²SCAN at one k-point, without spin, then relaxed each glass's atoms and volume at 0 K. So fast a quench leaves more disorder than a real glass has, and the composition may really crystallise or unmix.", "cell": "Number 5 of 6. One cell's values scatter about the glass's.", "atoms_in_the_cell": {"B": 40, "Mo": 34, "Ti": 10, "W": 16}, "structure": {"method": "A learned potential's quench, relaxed in r²SCAN by VASP.", "cubic_cell_side_angstrom": 10.638, "positions_angstrom": {"B": [[9.05, 10.13, 5.87], [7.77, 2.88, 1.08], [2.0, 9.23, 0.02], [5.6, 7.98, 7.3], [1.42, 8.03, 2.47], [2.78, 2.86, 6.45], [2.5, 9.65, 6.12], [8.5, 2.65, 5.37], [7.88, 7.15, 4.88], [8.56, 6.51, 3.34], [3.09, 6.21, 9.19], [1.33, 2.09, 5.66], [3.28, 6.73, 4.7], [4.05, 10.64, 8.77], [9.83, 0.56, 0.25], [5.73, 0.52, 5.13], [9.4, 2.13, 0.89], [2.06, 9.3, 7.85], [6.42, 7.87, 8.9], [0.5, 4.2, 2.18], [0.25, 2.67, 1.44], [2.5, 10.33, 9.42], [7.28, 6.41, 9.37], [6.72, 2.29, 2.63], [7.37, 9.65, 2.92], [4.56, 8.5, 2.22], [1.83, 6.09, 5.61], [9.4, 5.26, 6.88], [6.33, 2.46, 8.9], [0.44, 9.3, 3.08], [10.34, 6.71, 0.16], [3.02, 7.74, 3.12], [3.05, 5.12, 1.71], [2.63, 3.28, 4.74], [5.92, 4.51, 6.38], [10.07, 3.7, 7.66], [8.62, 10.2, 10.14], [1.08, 3.04, 7.23], [3.65, 1.33, 1.77], [10.01, 1.82, 4.57]], "Mo": [[4.5, 6.13, 2.93], [2.18, 0.93, 7.47], [3.19, 7.46, 6.91], [4.72, 10.06, 6.83], [7.86, 4.93, 4.99], [6.63, 7.63, 3.07], [7.74, 6.89, 7.18], [9.47, 5.41, 9.09], [7.93, 0.76, 4.2], [1.53, 0.75, 0.61], [4.09, 8.42, 9.14], [10.25, 0.62, 2.54], [5.59, 6.94, 0.3], [5.29, 5.76, 8.2], [4.91, 2.43, 7.22], [4.27, 8.88, 4.6], [1.33, 2.31, 3.37], [3.75, 4.77, 5.82], [0.12, 10.28, 9.08], [1.46, 8.1, 4.66], [4.36, 4.76, 0.09], [9.42, 4.36, 0.73], [3.61, 1.81, 9.79], [1.42, 5.28, 10.59], [2.87, 7.33, 0.9], [6.21, 2.86, 4.77], [2.5, 9.96, 2.61], [6.94, 9.15, 5.48], [6.77, 9.09, 0.68], [5.62, 6.6, 5.42], [8.11, 9.74, 7.97], [0.59, 10.59, 5.01], [4.29, 3.24, 2.96], [10.15, 6.42, 5.09]], "Ti": [[8.99, 3.08, 3.03], [8.45, 1.86, 9.48], [6.77, 4.7, 2.24], [10.47, 8.95, 0.93], [3.42, 1.08, 4.94], [10.35, 8.51, 6.93], [0.5, 2.75, 9.5], [8.94, 8.01, 9.45], [7.85, 0.6, 1.4], [4.18, 10.13, 0.48]], "W": [[1.95, 5.08, 3.6], [5.66, 2.25, 0.62], [1.08, 5.46, 7.56], [2.44, 3.13, 1.03], [7.23, 1.12, 6.82], [9.17, 8.79, 3.97], [6.98, 4.35, 10.1], [8.23, 6.67, 1.04], [2.93, 3.88, 8.49], [10.44, 3.84, 5.42], [10.58, 6.41, 2.39], [6.19, 0.27, 9.36], [1.16, 7.63, 9.2], [9.94, 1.45, 6.95], [7.68, 3.73, 7.45], [5.41, 0.19, 2.91]]}}, "density": {"method": "The volume that VASP's r²SCAN gave after the learned potential's quench.", "known_error": "Against 31 measured amorphous metals it was 3% high on average, and its root-mean-square error in a change was 9%.", "g_per_cm3": 9.81}, "resistivity": {"method": "Calculated by the Kubo–Greenwood formula, in r²SCAN without spin, by our plane-wave PAW DFT code, at 500 eV on a shifted 3×3×3 mesh. The formula's delta function is broadened to a half-width of 0.1 eV at 1/e of its height. The conductivity is averaged over the axes. The structure is VASP's relaxed one, with no thermal motion, so the temperature enters only by the Fermi function. Spin–orbit coupling, localisation beyond the cell, and a real sample's impurities, voids and surfaces are left out.", "known_error": "It narrowly missed our bar on 93 measured amorphous metals with under 40% of Mn, Fe and Co. It was about 10% low on average, and the root-mean-square error of the logarithm was 26% (32% among films), against 53% for one constant. By a split made afterwards, the 71 that are based on transition metals give 21% against 28%, with 83% of clearly different pairs in the right order, where our bar is 85%. All ten that measure over 300 µΩ cm came out at 0.4 to 0.7 of that. Only one of the 93 held nitrogen, and none was a boride or phosphide of an early transition metal.", "cautions": ["Some of these results are doubtful; see the notes after them."], "at_300_k_microohm_cm": 174.0, "at_other_broadenings_microohm_cm": {"0.05 eV": 173.0, "0.2 eV": 162.0, "0.4 eV": 156.0}, "notes_on_the_results": {"cautions": ["In this cell, the program found no broadening at which the conductivity is level at 300 K.", "Among the checked alloys that were calculated at 100 to 200 µΩ cm, one constant did as well as this method (22%), so a small difference from another such alloy may not be real."]}}, "density_of_states": {"method": "Our sums over the same levels, in r²SCAN without spin, by our plane-wave PAW DFT code, each broadened by exp(−x²/s²) with s = 0.15 eV, and counting both spins.", "known_error": "It wasn't checked against measurements. A measured Sommerfeld coefficient is larger than the bare one, by the electrons' coupling to vibrations and spins.", "at_the_fermi_level_per_ev_and_atom": 0.44}, "run_times": ["r²SCAN ground state and Kubo–Greenwood sums in our DFT code (100 atoms): 140 s on 16 vCPUs (AMD EPYC)."]}